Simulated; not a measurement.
{"formula": "ScAl7N8", "space_group": "Cm", "property": "core-level binding energy in X-ray photoemission", "of": {"line": "Al 2p3/2"}, "method": {"name": "HSE06 without the valence electrons' spin–orbit coupling, with a core electron taken out of one atom in a supercell of 64 atoms, and the valence electrons relaxed (ΔSCF)", "program": "dft", "known_error": "In our tests without moments, this calculation in HSE06 missed 25 measured lines of B to Ti by 0.45 eV on average, mostly on the low side."}, "notes": ["The hole leaves the supercell charged. The DFT code adds 0.52 eV for its periodic images, with the electrons' permittivity of 4.5 to 4.6 that it gives in r²SCAN.", "Counted from the valence band's top, an energy tells as much of that top as of the atom's charge, and a spectrum that is counted from the Fermi level would lie higher.", "The sites of Al are numbered as the structure lists them, and a value without a site is the mean over its atoms.", "The energies are the calculation's own, with no measured line to set their scale. In the supercell, the DFT code's search for a lower state of the electrons was off. Satellites, vibrations and surfaces are left out.", "The remaining notes are on the crystal's structure and ground state.", "The gap in r²SCAN is typically 20 to 30% too narrow, by our tests."], "structure": {"cell": {"a": 10.037, "b": 6.321, "c": 7.426, "beta": 132.42}, "sites": [["Sc", "2a", 0, 0, 0], ["Al", "2a", 0.0914, 0, 0.6677], ["Al", "2a", 0.5068, 0, 0.0055], ["Al", "2a", 0.5827, 0, 0.6645], ["Al", "4b", 0.2544, 0.253, 0.5017], ["Al", "4b", 0.3413, 0.2476, 0.1728], ["N", "2a", 0.2063, 0, 1.0004], ["N", "2a", 0.2828, 0, 0.6683], ["N", "2a", 0.7004, 0, 0.0034], ["N", "2a", 0.762, 0, 0.6476], ["N", "4b", 0.0329, 0.2643, 0.1804], ["N", "4b", 0.4455, 0.2523, 0.5033]], "relaxed_in": "r²SCAN", "starting_structure": "an ordered model of a disordered alloy, made by putting other elements into a structure from the Materials Project or the Crystallography Open Database and relaxing it with the learned potential PET-OMat"}, "values": {"binding_energy_from_the_valence_band_top_eV": 70.76, "binding_energy_from_the_valence_band_top_by_site_eV": {"Al1": 70.86, "Al2": 70.81, "Al3": 70.81, "Al4": 70.64, "Al5": 70.79}, "counted_from": "the valence band's top"}, "ground_state": {"method": "r²SCAN", "program": "dft", "energy_above_hull_meV_per_atom": 84, "magnetic_order": "none"}, "notes_on_the_results": {"notes": ["The same calculation in plain r²SCAN gives a mean of 72.89 eV. Part of that difference is the core's own, and alike in all of the element's crystals."]}, "run_times": {"this_property": ["HSE06 single point (16 atoms, 32 k-points): 19 s on 16 vCPUs (AMD EPYC).", "r²SCAN DFPT permittivity and Born charges with their ground state (16 atoms, 63 k-points, further k-points of its own for the field's response): 11 s on 16 vCPUs (AMD EPYC).", "pydefect, image-charge correction: 1 s on 4 vCPUs (Intel Xeon).", "HSE06 ΔSCF core-level binding energy from a ground state and a spin-polarised core-hole run, 5 runs (64 atoms, 8 k-points): 8.7 to 17 min each on 16 vCPUs (AMD EPYC), summing to 61 min.", "r²SCAN single point (16 atoms, 32 k-points): 7 s on 4 vCPUs (AMD EPYC).", "r²SCAN ΔSCF core-level binding energy from a ground state and a spin-polarised core-hole run, 5 runs (64 atoms, 8 k-points): 34 to 52 s each on 16 vCPUs (AMD EPYC), summing to 3.2 min.", "Together these used 17 vCPU-hours."]}}